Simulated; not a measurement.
{"formula": "In2V2O7", "space_group": "Cm", "property": "infrared spectrum", "method": {"name": "r²SCAN+U (U = 1 eV on V), from the harmonic vibrations at Γ and the Born charges, with those charges from Berry phases, and with the electronic permittivity in HSE06", "program": "dft", "known_error": "In our tests of r²SCAN on 200 measured infrared and Raman lines of 41 crystals, half of the frequencies were within 1.6% and nine in ten within 7%, soft ones worst, but no intensity was compared with a measurement; none of those tests was on a magnet."}, "notes": ["In our tests HSE06's electronic permittivity was 5% below the measured one in MnO, and 7 to 25% below PBEsol+U's in four oxides.", "By symmetry, the optical modes are 17A′ + 13A″, seen in both Raman and infrared spectra.", "Only a few kinds of bond are examined in naming a mode's motion, so it may also stretch others.", "The lines are at their harmonic, transverse frequencies. Stability away from Γ wasn't calculated. Intensities are areas, averaged over directions and for a mole of the formula as it's written. A relative one has the largest as 100. Brackets give the direction of the field that is absorbed. Only the main shares of the kinetic energy are given.", "The remaining notes are on the crystal's structure and ground state.", "The crystal's structure is within 0.1 Å of space group C2/m.", "r²SCAN+U can choose the wrong magnetic order, or give one to a crystal that really has none.", "A U can give moments to a compound with one d electron that really has none, as it does the metal SrVO₃, and VO₂, whose ions really pair.", "With a U, an order of the d orbitals can distort a crystal far more than it really does."], "caution": "Some of these results are doubtful; see the notes after them.", "structure": {"cell": {"a": 6.355, "b": 9.128, "c": 5.142, "beta": 100.13}, "sites": [["In", "4b", 0, 0.187, 0], ["V", "2a", 0.2478, 0, 0.6016], ["V", "2a", 0.7478, 0, 0.397], ["O", "2a", 0.0725, 0, 0.2741], ["O", "2a", 0.5008, 0, 0.5006], ["O", "2a", 0.9277, 0, 0.7229], ["O", "4b", 0.2301, 0.3325, 0.2127], ["O", "4b", 0.2712, 0.1662, 0.7982]], "relaxed_in": "r²SCAN+U (U = 1 eV on V)", "starting_structure": "a calculated one from the Alexandria database"}, "values": {"infrared_active_lines": 30, "strongest_line_cm-1": 355, "its_intensity_km_per_mol": 3808, "total_intensity_km_per_mol": 19301, "highest_polar_longitudinal_frequency_cm-1": 843, "lines": [{"frequency_cm-1": 121, "symmetry": "A″ (∥ b)", "relative_intensity": 0, "raman_active": true, "kinetic_energy": "O 49%, In 33%, V 18%", "motion": "turns V₂O₇ groups"}, {"frequency_cm-1": 125, "symmetry": "A″ (∥ b)", "relative_intensity": 0, "raman_active": true, "kinetic_energy": "In 65%, O 31%"}, {"frequency_cm-1": 129, "symmetry": "A′ (⊥ b)", "relative_intensity": 24, "raman_active": true, "kinetic_energy": "V 44%, O 41%"}, {"frequency_cm-1": 158, "symmetry": "A′ (⊥ b)", "relative_intensity": 0, "raman_active": true, "kinetic_energy": "In 78%"}, {"frequency_cm-1": 178, "symmetry": "A″ (∥ b)", "relative_intensity": 16, "raman_active": true, "kinetic_energy": "O 71%, In 27%"}, {"frequency_cm-1": 181, "symmetry": "A′ (⊥ b)", "relative_intensity": 0, "raman_active": true, "kinetic_energy": "O 62%, V 20%, In 18%", "motion": "bends V₂O₇ groups"}, {"frequency_cm-1": 186, "symmetry": "A″ (∥ b)", "relative_intensity": 0, "raman_active": true, "kinetic_energy": "In 72%, O 21%"}, {"frequency_cm-1": 202, "symmetry": "A″ (∥ b)", "relative_intensity": 0, "raman_active": true, "kinetic_energy": "O 79%", "motion": "bends V₂O₇ groups"}, {"frequency_cm-1": 233, "symmetry": "A′ (⊥ b)", "relative_intensity": 14, "raman_active": true, "kinetic_energy": "O 87%", "motion": "bends V₂O₇ groups"}, {"frequency_cm-1": 254, "symmetry": "A′ (⊥ b)", "relative_intensity": 9, "raman_active": true, "kinetic_energy": "O 46%, In 39%, V 15%"}, {"frequency_cm-1": 268, "symmetry": "A′ (⊥ b)", "relative_intensity": 0, "raman_active": true, "kinetic_energy": "O 76%, In 16%"}, {"frequency_cm-1": 314, "symmetry": "A″ (∥ b)", "relative_intensity": 1, "raman_active": true, "kinetic_energy": "O 47%, V 35%, In 18%", "motion": "stretches In–O"}, {"frequency_cm-1": 327, "symmetry": "A″ (∥ b)", "relative_intensity": 0, "raman_active": true, "kinetic_energy": "O 100%", "motion": "bends V₂O₇ groups"}, {"frequency_cm-1": 329, "symmetry": "A′ (⊥ b)", "relative_intensity": 0, "raman_active": true, "kinetic_energy": "O 53%, V 46%", "motion": "bends V₂O₇ groups"}, {"frequency_cm-1": 339, "symmetry": "A′ (⊥ b)", "relative_intensity": 2, "raman_active": true, "kinetic_energy": "O 66%, V 34%"}, {"frequency_cm-1": 355, "symmetry": "A′ (⊥ b)", "relative_intensity": 100, "raman_active": true, "kinetic_energy": "O 81%"}, {"frequency_cm-1": 359, "symmetry": "A″ (∥ b)", "relative_intensity": 29, "raman_active": true, "kinetic_energy": "O 47%, V 41%", "motion": "stretches In–O"}, {"frequency_cm-1": 370, "symmetry": "A″ (∥ b)", "relative_intensity": 62, "raman_active": true, "kinetic_energy": "O 61%, V 32%", "motion": "bends V₂O₇ groups"}, {"frequency_cm-1": 381, "symmetry": "A′ (⊥ b)", "relative_intensity": 50, "raman_active": true, "kinetic_energy": "O 70%, V 25%", "motion": "bends V₂O₇ groups"}, {"frequency_cm-1": 397, "symmetry": "A′ (⊥ b)", "relative_intensity": 30, "raman_active": true, "kinetic_energy": "O 68%, V 27%", "motion": "bends V₂O₇ groups"}, {"frequency_cm-1": 424, "symmetry": "A″ (∥ b)", "relative_intensity": 15, "raman_active": true, "kinetic_energy": "O 100%", "motion": "bends V₂O₇ groups"}, {"frequency_cm-1": 473, "symmetry": "A′ (⊥ b)", "relative_intensity": 3, "raman_active": true, "kinetic_energy": "O 87%", "motion": "bends V₂O₇ groups"}, {"frequency_cm-1": 482, "symmetry": "A″ (∥ b)", "relative_intensity": 0, "raman_active": true, "kinetic_energy": "O 97%", "motion": "stretches In–O"}, {"frequency_cm-1": 489, "symmetry": "A′ (⊥ b)", "relative_intensity": 2, "raman_active": true, "kinetic_energy": "O 66%, V 33%", "motion": "bends V₂O₇ groups"}, {"frequency_cm-1": 598, "symmetry": "A′ (⊥ b)", "relative_intensity": 83, "raman_active": true, "kinetic_energy": "O 64%, V 35%", "motion": "stretches V–O antisymmetrically"}, {"frequency_cm-1": 617, "symmetry": "A″ (∥ b)", "relative_intensity": 54, "raman_active": true, "kinetic_energy": "O 93%", "motion": "stretches In–O"}, {"frequency_cm-1": 680, "symmetry": "A′ (⊥ b)", "relative_intensity": 3, "raman_active": true, "kinetic_energy": "O 87%", "motion": "stretches V–O antisymmetrically"}, {"frequency_cm-1": 712, "symmetry": "A′ (⊥ b)", "relative_intensity": 6, "raman_active": true, "kinetic_energy": "O 88%", "motion": "stretches V–O"}, {"frequency_cm-1": 745, "symmetry": "A″ (∥ b)", "relative_intensity": 0, "raman_active": true, "kinetic_energy": "O 80%, V 20%", "motion": "stretches V–O antisymmetrically"}, {"frequency_cm-1": 791, "symmetry": "A′ (⊥ b)", "relative_intensity": 0, "raman_active": true, "kinetic_energy": "O 95%", "motion": "stretches V–O"}]}, "ground_state": {"method": "r²SCAN+U", "program": "dft", "energy_above_hull_meV_per_atom": 26, "magnetic_order": "ferromagnetic", "kind_of_order_is_decided_in_this_method": false}, "notes_on_the_results": {"notes": ["For one entry of the Born tensor of the site O2, r²SCAN+U gives 4.49 e and HSE06 gives −3.08 e. So large a difference is rare in our runs, and either calculation's Born charges may be far off, as may any figure that rests on them.", "The second strongest line, at 598 cm⁻¹, is 83% as strong as the strongest, so a small error could make them change places.", "The Born charges, as means over directions and each element's atoms, are 3.96 for In, 3.91 for V and −2.25 for O. A line's dipole needn't follow from the mean Born charges, since their principal values run from 0.56 to 6.75 for V and from −6.03 to 4.99 for O.", "The remaining notes are on the crystal's structure and ground state.", "The crystal's relaxation began in space group C2/m with 11 atoms in the primitive cell, and didn't keep that symmetry.", "The magnetic order is undecided, since the lowest states are too close to rank with confidence.", "The gap depends on the order: in r²SCAN+U and on the same k-points, another state, with opposed spins and no net moment, has a gap that is 0.28 eV wider."]}, "run_times": {"this_property": ["r²SCAN+U finite-difference Γ-point phonons with their ground state (11 atoms, 288 k-points, spin-polarised): 23 min on 16 vCPUs (AMD EPYC).", "r²SCAN+U single point with Berry-phase polarisation, 39 runs (11 atoms, 392 k-points, spin-polarised): 55 s to 2.2 min each on 16 vCPUs (AMD EPYC), summing to 64 min.", "HSE06 single point (11 atoms, 64 k-points, spin-polarised): 2.8 min on 16 vCPUs (AMD EPYC).", "HSE06 DFPT permittivity and Born charges with their ground state (11 atoms, 64 k-points, spin-polarised): 26 min on 32 vCPUs (AMD EPYC).", "Together these used 38 vCPU-hours."]}}